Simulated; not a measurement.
{"formula": "SrLa2MgRu", "space_group": "P4/mmm", "property": "orbital make-up of the electronic states", "method": {"name": "r²SCAN, with Löwdin's projections of the states", "program": "our DFT code", "known_error": "In our tests on 61 crystals, our DFT code and VASP agreed within 0.05 eV on a centre and 1 point on a share nine times in ten, but another choice of orbitals often changes a share by 10 to 60% of itself, and typically moves a centre by 0.1 eV, or by 0.3 for an early metal's d and 0.7 for a metal's p."}, "notes": ["Our DFT code projects the states on free atoms' orbitals, made orthogonal by Löwdin's method, and our own script averages over energy, so counts and shares are approximate.", "A shell's centre is the mean energy of the middle 80% of its filled states, over all its element's atoms, and its marks are the means around their 10% and 90% points. Its count includes its share of the bonds, so a formally empty shell has one too.", "Energies are from the Fermi level, and states are counted down to −12 eV, or −17 for La 5d. A shell may have gaps between its marks, so its centre is a mean and needn't be a level. Weight in a distant band can pull a mark far out, and the centre too.", "Densities of states are of both spins, and are converged to about 5%, except beside narrow peaks and in dips. Those at the Fermi level are averaged over about 0.1 eV, so beside a steep edge they take in its tail.", "The rest of the states lies in shells that aren't named, such as most elements' outer s, or in no orbital, as between the atoms. Most metals' empty p shells aren't projected on, so their neighbours' counts and shares take in part of that weight.", "The empty d shell of Sr is projected on for the shares, and not for the counts.", "The d shells of Sr and La are wide enough to take in part of the neighbours' states, so their weight in the filled states and at the Fermi level can be too high.", "The f shell of La is empty in the free atom, so its count is mixed in from other states, and its weight in the filled states and at the Fermi level depends much on the projection."], "values": {"filled_shells": {"La 5d": {"electrons_per_atom": 2.4, "centre_eV": -1.58, "lower_mark_eV": -2.9, "upper_mark_eV": -0.3}, "La 4f": {"electrons_per_atom": 0.2, "centre_eV": -1.41, "lower_mark_eV": -2.5, "upper_mark_eV": -0.2}, "Ru 4d": {"electrons_per_atom": 7.5, "centre_eV": -2.14, "lower_mark_eV": -2.8, "upper_mark_eV": -1.0}}, "states_at_the_fermi_level_per_eV_per_atom": 0.64, "mean_states_per_eV_per_atom_in_ranges_from_the_fermi_level": {"−1.5 to 0 eV": 0.8, "−0.3 to 0 eV": 0.88, "0 to 0.3 eV": 0.6, "0 to 1.5 eV": 1.01}, "shares_at_the_fermi_level_percent": {"La 5d": 38, "Sr 4d": 22, "Ru 4d": 12, "La 4f": 4, "the rest": 24}, "states_at_the_fermi_level_per_eV_per_atom_of_its_element": {"Sr 4d": 0.71, "La 5d": 0.6, "La 4f": 0.068, "Ru 4d": 0.38}}, "structure": {"cell": {"a": 5.436, "c": 5.626}, "sites": [["Sr", "1a", 0, 0, 0], ["La", "2e", 0, 0.5, 0.5], ["Mg", "1c", 0.5, 0.5, 0], ["Ru", "1d", 0.5, 0.5, 0.5]], "relaxed_in": "r²SCAN", "starting_structure": "a calculated one from the Alexandria database"}, "ground_state": {"method": "r²SCAN", "program": "our DFT code", "energy_above_hull_meV_per_atom": 78, "magnetic_order": "none"}, "notes_on_the_results": {"notes": ["Within 1.5 eV of the Fermi level the density of states, per eV and atom and averaged over about 0.1 eV, is highest (1.46) at +1.25 eV. Within 1.5 eV of the Fermi level it is lowest (0.48) at −1.30 eV."]}, "run_times": {"this_property": ["Our DFT code, r²SCAN single point with density of states, 2 runs (5 atoms, 7×7×7 k-mesh, 12×12×12 k-mesh for the density of states): 32 s each on 4 vCPUs (AMD EPYC).", "Of these, the runs added for the analysis of the shells (methods run: r²SCAN) used 2.1 vCPU-minutes.", "Of these, the runs added for the analysis of the Fermi level (methods run: r²SCAN) used 2.1 vCPU-minutes.", "A calculation may also rest on runs that weren't added for it."]}}